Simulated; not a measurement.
{"series": "insertion in a surface bond, as the face changes (reaction: SiHCl(g) + H* → SiH₂Cl*; crystal: Si; cover of the other sites: H)", "what_changes": "the face", "about": "These values are gathered from the members' own records, and the series may have further members that aren't given here. A pair of members is compared in the methods that have both. The methods disagree on it if two put it in opposite orders, each by more than any stated margin, and it's otherwise too close to tell if one is within that margin. Signs are counted likewise. A percentage is null where the mean size is within the margin. Agreement between methods doesn't show that they're right.", "quantities": [{"quantity": "the barrier from the lowest earlier minimum on the surface to the saddle, in eV", "methods_and_checks": ["Plane-wave PAW DFT on slabs in the DFT code, with no zero-point terms. A learned potential proposed the structures, r²SCAN+rVV10 converged them, and any other method is a single point on those. This sort of step hasn't been checked against measurements. Where 17 of our saddles' energies from the gas were set against experiments, mostly for small molecules on silicon and metals, r²SCAN+rVV10 was off by 0.38 eV on average (70% of their mean size), and too low in 16. On the same structures the error was 0.30 eV (55%) in rev-vdW-DF2, 0.28 eV (51%) in RPBE. RPBE has no dispersion term, so can put a state that dispersion binds, as it does a large adsorbed molecule, far too high. The methods' agreement is therefore also counted without it. A value “on a cluster” is a hybrid's on the slab, corrected to the named method on a cluster that is cut from it, and so isn't independent of that hybrid's."], "members": [{"member": "(001)-2×1 with rebonded SB steps, at a surface Si atom that is rebonded to a step", "note": "Its value was withheld."}, {"member": "(001)-2×1 with unrebonded SB steps, at a surface Si atom at a step's edge", "r²SCAN+rVV10": 0.15, "CCSD(T) on a cluster": 0.23, "HSE06-D3(BJ)": 0.18, "rev-vdW-DF2": 0.24, "RPBE": 0.24, "ωB97M-V": 0.28}, {"member": "(001)-2×1, at a surface Si atom", "r²SCAN+rVV10": 0.13, "CCSD(T) on a cluster": 0.24, "HSE06-D3(BJ)": 0.29, "rev-vdW-DF2": 0.19, "RPBE": 0.0, "ωB97M-V": 0.31}, {"member": "(110), at a surface Si atom", "r²SCAN+rVV10": 0.1, "CCSD(T) on a cluster": 0.22, "HSE06-D3(BJ)": 0.15, "rev-vdW-DF2": 0.19, "RPBE": 0.18, "ωB97M-V": 0.26}], "agreement": {"margin": 0.03, "all methods but CCSD(T) on a cluster and RPBE": {"on_each_member's_sign": {"agree": 3, "disagree": 0}, "on_each_pair's_order": {"agree": 0, "disagree": 1, "too_close_to_tell": 2}}, "all methods": {"on_each_member's_sign": {"agree": 2, "disagree": 0, "too_close_to_tell": 1}, "on_each_pair's_order": {"agree": 0, "disagree": 2, "too_close_to_tell": 1}}, "HSE06-D3(BJ) against r²SCAN+rVV10": {"on_each_member's_sign": {"agree": 3, "disagree": 0}, "on_each_pair's_order": {"agree": 0, "disagree": 0, "too_close_to_tell": 3}, "mean_difference": 0.08, "mean_absolute_difference_as_percent_of_the_mean_size": 63.2, "mean_absolute_difference_in_changes_between_members_as_percent_of_their_mean_size": 260.0}, "rev-vdW-DF2 against r²SCAN+rVV10": {"on_each_member's_sign": {"agree": 3, "disagree": 0}, "on_each_pair's_order": {"agree": 1, "disagree": 0, "too_close_to_tell": 2}, "mean_difference": 0.08, "mean_absolute_difference_as_percent_of_the_mean_size": 63.2, "mean_absolute_difference_in_changes_between_members_as_percent_of_their_mean_size": 60.0}, "ωB97M-V against r²SCAN+rVV10": {"on_each_member's_sign": {"agree": 3, "disagree": 0}, "on_each_pair's_order": {"agree": 0, "disagree": 0, "too_close_to_tell": 3}, "mean_difference": 0.157, "mean_absolute_difference_as_percent_of_the_mean_size": 123.7, "mean_absolute_difference_in_changes_between_members_as_percent_of_their_mean_size": 100.0}, "CCSD(T) on a cluster against r²SCAN+rVV10": {"on_each_member's_sign": {"agree": 3, "disagree": 0}, "on_each_pair's_order": {"agree": 0, "disagree": 0, "too_close_to_tell": 3}, "mean_difference": 0.103, "mean_absolute_difference_as_percent_of_the_mean_size": 81.6, "mean_absolute_difference_in_changes_between_members_as_percent_of_their_mean_size": 80.0}, "RPBE against r²SCAN+rVV10": {"on_each_member's_sign": {"agree": 2, "disagree": 0, "too_close_to_tell": 1}, "on_each_pair's_order": {"agree": 1, "disagree": 0, "too_close_to_tell": 2}, "mean_difference": 0.0133, "mean_absolute_difference_as_percent_of_the_mean_size": 78.9, "mean_absolute_difference_in_changes_between_members_as_percent_of_their_mean_size": 440.0}}}, {"quantity": "the largest rise on the whole way from the reactants to the products, any desorption included, in eV", "methods_and_checks": ["Plane-wave PAW DFT on slabs in the DFT code, with no zero-point terms. A learned potential proposed the structures, r²SCAN+rVV10 converged them, and any other method is a single point on those. This sort of step hasn't been checked against measurements. Where 17 of our saddles' energies from the gas were set against experiments, mostly for small molecules on silicon and metals, r²SCAN+rVV10 was off by 0.38 eV on average (70% of their mean size), and too low in 16. On the same structures the error was 0.30 eV (55%) in rev-vdW-DF2, 0.28 eV (51%) in RPBE. RPBE has no dispersion term, so can put a state that dispersion binds, as it does a large adsorbed molecule, far too high. The methods' agreement is therefore also counted without it. A value “on a cluster” is a hybrid's on the slab, corrected to the named method on a cluster that is cut from it, and so isn't independent of that hybrid's."], "members": [{"member": "(001)-2×1 with rebonded SB steps, at a surface Si atom that is rebonded to a step", "note": "Its value was withheld."}, {"member": "(001)-2×1 with unrebonded SB steps, at a surface Si atom at a step's edge", "r²SCAN+rVV10": 0.15, "CCSD(T) on a cluster": 0.23, "HSE06-D3(BJ)": 0.18, "rev-vdW-DF2": 0.24, "RPBE": 0.24, "ωB97M-V": 0.28}, {"member": "(001)-2×1, at a surface Si atom", "r²SCAN+rVV10": 0.13, "CCSD(T) on a cluster": 0.24, "HSE06-D3(BJ)": 0.29, "rev-vdW-DF2": 0.19, "RPBE": 0.0, "ωB97M-V": 0.31}, {"member": "(110), at a surface Si atom", "r²SCAN+rVV10": 0.1, "CCSD(T) on a cluster": 0.22, "HSE06-D3(BJ)": 0.15, "rev-vdW-DF2": 0.19, "RPBE": 0.18, "ωB97M-V": 0.26}], "agreement": {"margin": 0.03, "all methods but CCSD(T) on a cluster and RPBE": {"on_each_member's_sign": {"agree": 3, "disagree": 0}, "on_each_pair's_order": {"agree": 0, "disagree": 1, "too_close_to_tell": 2}}, "all methods": {"on_each_member's_sign": {"agree": 2, "disagree": 0, "too_close_to_tell": 1}, "on_each_pair's_order": {"agree": 0, "disagree": 2, "too_close_to_tell": 1}}, "HSE06-D3(BJ) against r²SCAN+rVV10": {"on_each_member's_sign": {"agree": 3, "disagree": 0}, "on_each_pair's_order": {"agree": 0, "disagree": 0, "too_close_to_tell": 3}, "mean_difference": 0.08, "mean_absolute_difference_as_percent_of_the_mean_size": 63.2, "mean_absolute_difference_in_changes_between_members_as_percent_of_their_mean_size": 260.0}, "rev-vdW-DF2 against r²SCAN+rVV10": {"on_each_member's_sign": {"agree": 3, "disagree": 0}, "on_each_pair's_order": {"agree": 1, "disagree": 0, "too_close_to_tell": 2}, "mean_difference": 0.08, "mean_absolute_difference_as_percent_of_the_mean_size": 63.2, "mean_absolute_difference_in_changes_between_members_as_percent_of_their_mean_size": 60.0}, "ωB97M-V against r²SCAN+rVV10": {"on_each_member's_sign": {"agree": 3, "disagree": 0}, "on_each_pair's_order": {"agree": 0, "disagree": 0, "too_close_to_tell": 3}, "mean_difference": 0.157, "mean_absolute_difference_as_percent_of_the_mean_size": 123.7, "mean_absolute_difference_in_changes_between_members_as_percent_of_their_mean_size": 100.0}, "CCSD(T) on a cluster against r²SCAN+rVV10": {"on_each_member's_sign": {"agree": 3, "disagree": 0}, "on_each_pair's_order": {"agree": 0, "disagree": 0, "too_close_to_tell": 3}, "mean_difference": 0.103, "mean_absolute_difference_as_percent_of_the_mean_size": 81.6, "mean_absolute_difference_in_changes_between_members_as_percent_of_their_mean_size": 80.0}, "RPBE against r²SCAN+rVV10": {"on_each_member's_sign": {"agree": 2, "disagree": 0, "too_close_to_tell": 1}, "on_each_pair's_order": {"agree": 1, "disagree": 0, "too_close_to_tell": 2}, "mean_difference": 0.0133, "mean_absolute_difference_as_percent_of_the_mean_size": 78.9, "mean_absolute_difference_in_changes_between_members_as_percent_of_their_mean_size": 440.0}}}, {"quantity": "the saddle's energy from the gas, in eV", "methods_and_checks": ["Plane-wave PAW DFT on slabs in the DFT code, with no zero-point terms. A learned potential proposed the structures, r²SCAN+rVV10 converged them, and any other method is a single point on those. This sort of step hasn't been checked against measurements. Where 17 of our saddles' energies from the gas were set against experiments, mostly for small molecules on silicon and metals, r²SCAN+rVV10 was off by 0.38 eV on average (70% of their mean size), and too low in 16. On the same structures the error was 0.30 eV (55%) in rev-vdW-DF2, 0.28 eV (51%) in RPBE. RPBE has no dispersion term, so can put a state that dispersion binds, as it does a large adsorbed molecule, far too high. The methods' agreement is therefore also counted without it. A value “on a cluster” is a hybrid's on the slab, corrected to the named method on a cluster that is cut from it, and so isn't independent of that hybrid's."], "members": [{"member": "(001)-2×1 with rebonded SB steps, at a surface Si atom that is rebonded to a step", "note": "Its value was withheld."}, {"member": "(001)-2×1 with unrebonded SB steps, at a surface Si atom at a step's edge", "r²SCAN+rVV10": -0.67, "CCSD(T) on a cluster": -0.37, "HSE06-D3(BJ)": -0.78, "rev-vdW-DF2": -0.5, "RPBE": 0.11, "ωB97M-V": -0.35}, {"member": "(001)-2×1, at a surface Si atom", "r²SCAN+rVV10": -0.79, "CCSD(T) on a cluster": -0.45, "HSE06-D3(BJ)": -0.86, "rev-vdW-DF2": -0.62, "RPBE": -0.11, "ωB97M-V": -0.41}, {"member": "(110), at a surface Si atom", "r²SCAN+rVV10": -0.67, "CCSD(T) on a cluster": -0.31, "HSE06-D3(BJ)": -0.71, "rev-vdW-DF2": -0.51, "RPBE": 0.0, "ωB97M-V": -0.28}], "agreement": {"margin": 0.03, "all methods but CCSD(T) on a cluster and RPBE": {"on_each_member's_sign": {"agree": 3, "disagree": 0}, "on_each_pair's_order": {"agree": 2, "disagree": 0, "too_close_to_tell": 1}}, "all methods": {"on_each_member's_sign": {"agree": 1, "disagree": 1, "too_close_to_tell": 1}, "on_each_pair's_order": {"agree": 2, "disagree": 1}}, "HSE06-D3(BJ) against r²SCAN+rVV10": {"on_each_member's_sign": {"agree": 3, "disagree": 0}, "on_each_pair's_order": {"agree": 2, "disagree": 0, "too_close_to_tell": 1}, "mean_difference": -0.0733, "mean_absolute_difference_as_percent_of_the_mean_size": 10.3, "mean_absolute_difference_in_changes_between_members_as_percent_of_their_mean_size": 58.3}, "rev-vdW-DF2 against r²SCAN+rVV10": {"on_each_member's_sign": {"agree": 3, "disagree": 0}, "on_each_pair's_order": {"agree": 2, "disagree": 0, "too_close_to_tell": 1}, "mean_difference": 0.167, "mean_absolute_difference_as_percent_of_the_mean_size": 23.5, "mean_absolute_difference_in_changes_between_members_as_percent_of_their_mean_size": 8.3}, "ωB97M-V against r²SCAN+rVV10": {"on_each_member's_sign": {"agree": 3, "disagree": 0}, "on_each_pair's_order": {"agree": 2, "disagree": 0, "too_close_to_tell": 1}, "mean_difference": 0.363, "mean_absolute_difference_as_percent_of_the_mean_size": 51.2, "mean_absolute_difference_in_changes_between_members_as_percent_of_their_mean_size": 58.3}, "CCSD(T) on a cluster against r²SCAN+rVV10": {"on_each_member's_sign": {"agree": 3, "disagree": 0}, "on_each_pair's_order": {"agree": 2, "disagree": 0, "too_close_to_tell": 1}, "mean_difference": 0.333, "mean_absolute_difference_as_percent_of_the_mean_size": 46.9, "mean_absolute_difference_in_changes_between_members_as_percent_of_their_mean_size": 50.0}, "RPBE against r²SCAN+rVV10": {"on_each_member's_sign": {"agree": 1, "disagree": 1, "too_close_to_tell": 1}, "on_each_pair's_order": {"agree": 2, "disagree": 0, "too_close_to_tell": 1}, "mean_difference": 0.71, "mean_absolute_difference_as_percent_of_the_mean_size": 100.0, "mean_absolute_difference_in_changes_between_members_as_percent_of_their_mean_size": 91.7}}}, {"quantity": "the adsorption energy, in eV", "methods_and_checks": ["Plane-wave PAW DFT on slabs in the DFT code, with no zero-point terms. A learned potential proposed the structures, r²SCAN+rVV10 converged them, and any other method is a single point on those. This sort of step hasn't been checked against measurements. Where 17 of our saddles' energies from the gas were set against experiments, mostly for small molecules on silicon and metals, r²SCAN+rVV10 was off by 0.38 eV on average (70% of their mean size), and too low in 16. On the same structures the error was 0.30 eV (55%) in rev-vdW-DF2, 0.28 eV (51%) in RPBE. RPBE has no dispersion term, so can put a state that dispersion binds, as it does a large adsorbed molecule, far too high. The methods' agreement is therefore also counted without it. A value “on a cluster” is a hybrid's on the slab, corrected to the named method on a cluster that is cut from it, and so isn't independent of that hybrid's."], "members": [{"member": "(001)-2×1 with rebonded SB steps, at a surface Si atom that is rebonded to a step", "note": "Its own record lists a doubt.", "r²SCAN+rVV10": -1.21, "HSE06-D3(BJ)": -1.25, "rev-vdW-DF2": -1.06, "RPBE": -0.48, "ωB97M-V on a cluster": -0.59}, {"member": "(001)-2×1 with unrebonded SB steps, at a surface Si atom at a step's edge", "r²SCAN+rVV10": -0.82, "CCSD(T) on a cluster": -0.6, "HSE06-D3(BJ)": -0.96, "rev-vdW-DF2": -0.73, "RPBE": -0.14, "ωB97M-V": -0.63}, {"member": "(001)-2×1, at a surface Si atom", "r²SCAN+rVV10": -0.92, "CCSD(T) on a cluster": -0.68, "HSE06-D3(BJ)": -1.14, "rev-vdW-DF2": -0.81, "RPBE": -0.11, "ωB97M-V": -0.72}, {"member": "(110), at a surface Si atom", "r²SCAN+rVV10": -0.77, "CCSD(T) on a cluster": -0.53, "HSE06-D3(BJ)": -0.87, "rev-vdW-DF2": -0.69, "RPBE": -0.19, "ωB97M-V": -0.55}], "agreement": {"margin": 0.03, "all methods but RPBE and ωB97M-V on a cluster and CCSD(T) on a cluster": {"on_each_member's_sign": {"agree": 4, "disagree": 0}, "on_each_pair's_order": {"agree": 6, "disagree": 0}}, "all methods": {"on_each_member's_sign": {"agree": 4, "disagree": 0}, "on_each_pair's_order": {"agree": 3, "disagree": 2, "too_close_to_tell": 1}}, "HSE06-D3(BJ) against r²SCAN+rVV10": {"on_each_member's_sign": {"agree": 4, "disagree": 0}, "on_each_pair's_order": {"agree": 6, "disagree": 0}, "mean_difference": -0.125, "mean_absolute_difference_as_percent_of_the_mean_size": 13.4, "mean_absolute_difference_in_changes_between_members_as_percent_of_their_mean_size": 40.8}, "rev-vdW-DF2 against r²SCAN+rVV10": {"on_each_member's_sign": {"agree": 4, "disagree": 0}, "on_each_pair's_order": {"agree": 6, "disagree": 0}, "mean_difference": 0.107, "mean_absolute_difference_as_percent_of_the_mean_size": 11.6, "mean_absolute_difference_in_changes_between_members_as_percent_of_their_mean_size": 16.2}, "ωB97M-V against r²SCAN+rVV10": {"on_each_member's_sign": {"agree": 3, "disagree": 0}, "on_each_pair's_order": {"agree": 3, "disagree": 0}, "mean_difference": 0.203, "mean_absolute_difference_as_percent_of_the_mean_size": 24.3, "mean_absolute_difference_in_changes_between_members_as_percent_of_their_mean_size": 20.0}, "RPBE against r²SCAN+rVV10": {"on_each_member's_sign": {"agree": 4, "disagree": 0}, "on_each_pair's_order": {"agree": 3, "disagree": 2, "too_close_to_tell": 1}, "mean_difference": 0.7, "mean_absolute_difference_as_percent_of_the_mean_size": 75.3, "mean_absolute_difference_in_changes_between_members_as_percent_of_their_mean_size": 52.1}, "CCSD(T) on a cluster against r²SCAN+rVV10": {"on_each_member's_sign": {"agree": 3, "disagree": 0}, "on_each_pair's_order": {"agree": 3, "disagree": 0}, "mean_difference": 0.233, "mean_absolute_difference_as_percent_of_the_mean_size": 27.9, "mean_absolute_difference_in_changes_between_members_as_percent_of_their_mean_size": 13.3}}}, {"quantity": "the reaction energy, in eV", "methods_and_checks": ["Plane-wave PAW DFT on slabs in the DFT code, with no zero-point terms. A learned potential proposed the structures, r²SCAN+rVV10 converged them, and any other method is a single point on those. This sort of step hasn't been checked against measurements. Where 17 of our saddles' energies from the gas were set against experiments, mostly for small molecules on silicon and metals, r²SCAN+rVV10 was off by 0.38 eV on average (70% of their mean size), and too low in 16. On the same structures the error was 0.30 eV (55%) in rev-vdW-DF2, 0.28 eV (51%) in RPBE. RPBE has no dispersion term, so can put a state that dispersion binds, as it does a large adsorbed molecule, far too high. The methods' agreement is therefore also counted without it. A value “on a cluster” is a hybrid's on the slab, corrected to the named method on a cluster that is cut from it, and so isn't independent of that hybrid's."], "members": [{"member": "(001)-2×1 with rebonded SB steps, at a surface Si atom that is rebonded to a step", "note": "Its own record lists a doubt.", "r²SCAN+rVV10": -2.57, "HSE06-D3(BJ)": -2.65, "rev-vdW-DF2": -2.29, "RPBE": -1.84}, {"member": "(001)-2×1 with unrebonded SB steps, at a surface Si atom at a step's edge", "r²SCAN+rVV10": -2.41, "CCSD(T) on a cluster": -2.25, "HSE06-D3(BJ)": -2.52, "rev-vdW-DF2": -2.12, "RPBE": -1.54, "ωB97M-V": -2.17}, {"member": "(001)-2×1, at a surface Si atom", "r²SCAN+rVV10": -2.52, "CCSD(T) on a cluster": -2.33, "HSE06-D3(BJ)": -2.61, "rev-vdW-DF2": -2.25, "RPBE": -1.86, "ωB97M-V": -2.24}, {"member": "(110), at a surface Si atom", "r²SCAN+rVV10": -2.46, "CCSD(T) on a cluster": -2.29, "HSE06-D3(BJ)": -2.55, "rev-vdW-DF2": -2.18, "RPBE": -1.7, "ωB97M-V": -2.2}], "agreement": {"margin": 0.03, "all methods but RPBE and CCSD(T) on a cluster": {"on_each_member's_sign": {"agree": 4, "disagree": 0}, "on_each_pair's_order": {"agree": 5, "disagree": 0, "too_close_to_tell": 1}}, "all methods": {"on_each_member's_sign": {"agree": 4, "disagree": 0}, "on_each_pair's_order": {"agree": 4, "disagree": 0, "too_close_to_tell": 2}}, "HSE06-D3(BJ) against r²SCAN+rVV10": {"on_each_member's_sign": {"agree": 4, "disagree": 0}, "on_each_pair's_order": {"agree": 5, "disagree": 0, "too_close_to_tell": 1}, "mean_difference": -0.0925, "mean_absolute_difference_as_percent_of_the_mean_size": 3.7, "mean_absolute_difference_in_changes_between_members_as_percent_of_their_mean_size": 16.7}, "rev-vdW-DF2 against r²SCAN+rVV10": {"on_each_member's_sign": {"agree": 4, "disagree": 0}, "on_each_pair's_order": {"agree": 6, "disagree": 0}, "mean_difference": 0.28, "mean_absolute_difference_as_percent_of_the_mean_size": 11.2, "mean_absolute_difference_in_changes_between_members_as_percent_of_their_mean_size": 11.1}, "ωB97M-V against r²SCAN+rVV10": {"on_each_member's_sign": {"agree": 3, "disagree": 0}, "on_each_pair's_order": {"agree": 2, "disagree": 0, "too_close_to_tell": 1}, "mean_difference": 0.26, "mean_absolute_difference_as_percent_of_the_mean_size": 10.6, "mean_absolute_difference_in_changes_between_members_as_percent_of_their_mean_size": 36.4}, "RPBE against r²SCAN+rVV10": {"on_each_member's_sign": {"agree": 4, "disagree": 0}, "on_each_pair's_order": {"agree": 5, "disagree": 0, "too_close_to_tell": 1}, "mean_difference": 0.755, "mean_absolute_difference_as_percent_of_the_mean_size": 30.3, "mean_absolute_difference_in_changes_between_members_as_percent_of_their_mean_size": 122.2}, "CCSD(T) on a cluster against r²SCAN+rVV10": {"on_each_member's_sign": {"agree": 3, "disagree": 0}, "on_each_pair's_order": {"agree": 3, "disagree": 0}, "mean_difference": 0.173, "mean_absolute_difference_as_percent_of_the_mean_size": 7.0, "mean_absolute_difference_in_changes_between_members_as_percent_of_their_mean_size": 27.3}}}]}